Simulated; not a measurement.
{"formula": "Zr(PO4)F", "space_group": "C2/c", "property": "point defect", "of": {"defect": "O vacancy", "site": ["O", "8f", 0.1553, 0.0084, 0.408]}, "method": {"name": "HSE06 supercell at one k-point, with the atoms held where r²SCAN left them after a search in PBEsol, and corrected for its size", "program": "VASP 6.6.1, with our DFT code for the band gap and the permittivities, and pydefect 0.10.1 for the correction", "known_error": "Seven anion vacancies' levels were 0.5 eV from measured ones on average."}, "notes": ["The remaining notes are on the crystal's structure and ground state.", "The gap in r²SCAN is typically 20 to 30% too narrow, by our tests."], "caution": "Some of these results are doubtful; see the notes after them.", "structure": {"cell": {"a": 7.717, "b": 7.373, "c": 7.715, "beta": 117.81}, "sites": [["Zr", "4c", 0.25, 0.25, 0], ["P", "4e", 0, 0.1303, 0.25], ["O", "8f", 0.0978, 0.2494, 0.1585], ["O", "8f", 0.1553, 0.0084, 0.408], ["F", "4e", 0, 0.6632, 0.25]], "relaxed_in": "r²SCAN", "starting_structure": "a guess, made by putting other elements into another crystal's structure, and relaxing or resizing it with learned potentials"}, "values": {"stable_charges": null, "transition_levels": null}, "ground_state": {"method": "r²SCAN", "program": "our DFT code", "energy_above_hull_meV_per_atom": 7, "magnetic_order": "none"}, "notes_on_the_results": {"notes": ["Charges from +2 to −2 were calculated, in a supercell of 70 atoms whose images lie 10.7 Å apart. There, at one mean-value k-point, away from Γ, VASP relaxed ten defect structures with PBEsol, and then, with r²SCAN, the best at each charge that the defect held. A relaxation stops, often at its first step in the second functional, once it is predicted to gain under 4 meV more in the first or 8 meV in the second, and that gain is counted. One that runs out of steps may have up to 50 meV left. The size correction (after Kumagai and Oba) uses a static permittivity of 7.9 to 10.6 by axis. Of two sites it is on the one that is lowest at a charge of +2, by 0.42 eV in PBEsol. Its other charges were started only there, and on another site its levels may differ.", "VASP then ran HSE06 on five of the defect's structures and on the perfect cell, with the atoms held. Those are the states that were stable in r²SCAN or might become so, and the hybrid hasn't tested any other charge. The valence-band top is the perfect cell's highest level, moved by r²SCAN's step from its k-point to the true top, and the gap of 6.1 eV is HSE06's by our DFT code.", "Its levels in HSE06 aren't settled, since not every run finished soundly.", "Counting from the valence-band top, the study from r²SCAN's energies, in the same gap, has (+2/0) at 3.27 eV; (0/−1) at 5.40 eV.", "These further numbers aren't settled. By HSE06's own states, at +2, +1, 0 and −1, (+2/0) lies 2.79 eV below the conduction-band bottom, and (0/−1) lies 0.72 eV below the conduction-band bottom."]}, "run_times": {"this_property": ["Our DFT code, r²SCAN single point (14 atoms, 45 k-points): 8 s on 4 vCPUs (Intel Xeon).", "Our DFT code, HSE06 single point with band energies (14 atoms, 45 k-points, bands at 5 k-points): 53 s on 16 vCPUs (Intel Xeon).", "Our DFT code, r²SCAN single point with band energies (14 atoms, 96 k-points, bands at 4 k-points): 11 s on 4 vCPUs (Intel Xeon).", "Our DFT code, r²SCAN DFPT Γ-point phonons, permittivity and Born charges with their ground state (14 atoms, 45 k-points, further k-points of its own for the field's response): 35 s on 16 vCPUs (Intel Xeon).", "pydefect, finite-size charge corrections, 15 runs: 1 to 3 s each on 4 vCPUs, summing to 32 s.", "Its runs, timed or not, include those on the perfect crystal, and the semilocal search for the defect's structures."]}}